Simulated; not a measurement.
{"formula": "C10H10ClNO3", "space_group": "P2_1", "property": "orbital make-up of the electronic states", "method": {"name": "r²SCAN+rVV10, with Löwdin's projections of the states", "program": "our DFT code", "known_error": "In our tests on 61 crystals, our DFT code and VASP agreed within 0.05 eV on a centre and 1 point on a share nine times in ten, but another choice of orbitals often changes a share by 10 to 60% of itself, and typically moves a centre by 0.1 eV, or by 0.3 for an early metal's d and 0.7 for a metal's p."}, "notes": ["Our DFT code projects the states on free atoms' orbitals, made orthogonal by Löwdin's method, and our own script averages over energy, so counts and shares are approximate.", "A shell's centre is the mean energy of the middle 80% of its filled states, over all its element's atoms, and its marks are the means around their 10% and 90% points. Its count includes its share of the bonds, so a formally empty shell has one too.", "Energies are from the valence-band top, and states are counted down to −12 eV. A shell may have gaps between its marks, so its centre is a mean and needn't be a level. Weight in a distant band can pull a mark far out, and the centre too.", "The shares of the highest filled and the lowest empty state are means over any states that are degenerate with them. Those within 0.3 eV can differ, since a flatter band nearby can outweigh that state.", "The rest of the states lies in shells that aren't named, such as most elements' outer s, or in no orbital, as between the atoms.", "The remaining notes are on the crystal's structure and ground state.", "In a crystal of molecules, the gap in r²SCAN+rVV10 was typically 35 to 45% narrower than by G₀W₀ in our tests."], "caution": "Some of these results are doubtful; see the notes after them.", "structure": {"cell": {"a": 5.64, "b": 7.976, "c": 10.364, "beta": 89.81}, "sites": [["C", "2a", -0.0031, -0.0058, 0.4316], ["C", "2a", 0.0676, 0.2817, 0.8528], ["C", "2a", 0.0562, 0.0791, 0.3185], ["C", "2a", 0.1467, 0, 0.5375], ["C", "2a", 0.1632, 0.7174, 0.8536], ["C", "2a", 0.2327, 0.4303, 0.8299], ["C", "2a", 0.2699, 0.1666, 0.3098], ["C", "2a", 0.3419, 0.4983, 0.9549], ["C", "2a", 0.3573, 0.0895, 0.5282], ["C", "2a", 0.4212, 0.1718, 0.4151], ["H", "2a", -0.0248, 0.7209, 0.239], ["H", "2a", 0.0983, 0.8298, 0.1055], ["H", "2a", 0.0975, 0.9387, 0.627], ["H", "2a", 0.1689, 0.426, 0.5612], ["H", "2a", 0.1635, 0.0556, 0.9025], ["H", "2a", 0.2425, 0.458, 0.0399], ["H", "2a", 0.316, 0.2305, 0.221], ["H", "2a", 0.3716, 0.3978, 0.7603], ["H", "2a", 0.413, 0.7397, 0.59], ["H", "2a", 0.4718, 0.968, 0.0345], ["O", "2a", 0.0975, 0.8611, 0.8334], ["O", "2a", 0.1766, 0.1682, 0.9387], ["O", "2a", 0.3216, 0.6791, 0.9447], ["N", "2a", 0.1008, 0.5778, 0.7868], ["Cl", "2a", 0.4555, 0.6005, 0.3388]], "relaxed_in": "r²SCAN+rVV10", "starting_structure": "a measured one from the Crystallography Open Database"}, "values": {"filled_shells": {"C 2p": {"electrons_per_atom": 2.6, "centre_eV": -5.37, "lower_mark_eV": -9.6, "upper_mark_eV": -1.5}, "H 1s": {"electrons_per_atom": 0.7, "centre_eV": -5.79, "lower_mark_eV": -9.8, "upper_mark_eV": -2.2}, "O 2p": {"electrons_per_atom": 4.5, "centre_eV": -4.02, "lower_mark_eV": -8.2, "upper_mark_eV": -1.3}, "N 2p": {"electrons_per_atom": 3.4, "centre_eV": -5.66, "lower_mark_eV": -11.0, "upper_mark_eV": -0.6}, "Cl 3p": {"electrons_per_atom": 5.1, "centre_eV": -3.35, "lower_mark_eV": -6.7, "upper_mark_eV": -1.6}}, "shares_within_0.3_eV_of_the_valence_band_top_percent": {"C 2p": 46, "N 2p": 23, "O 2p": 15, "Cl 3p": 10, "H 1s": 5, "the rest": 2}, "shares_within_0.3_eV_of_the_conduction_band_bottom_percent": {"C 2p": 88, "O 2p": 2, "H 1s": 1, "Cl 3p": 1, "the rest": 8}, "shares_of_the_highest_filled_state_percent": {"C 2p": 47, "N 2p": 22, "O 2p": 15, "Cl 3p": 11, "H 1s": 5, "the rest": 2}, "shares_of_the_lowest_empty_state_percent": {"C 2p": 89, "H 1s": 2, "Cl 3p": 1, "the rest": 8}}, "ground_state": {"method": "r²SCAN+rVV10", "program": "our DFT code", "energy_above_hull_meV_per_atom": 261, "magnetic_order": "none"}, "notes_on_the_results": {"notes": ["What a shell has below the lowest energy that is counted, as in the 2s bands of N, O and F, is left out, so its count can be short. That limit may run through a band here, so the marks and centres of N 2p may depend on it.", "The remaining notes are on the crystal's structure and ground state.", "Its volume ends 8% smaller than in the measured structure from which it began. The calculation leaves out thermal and zero-point expansion."]}, "run_times": {"this_property": ["Our DFT code, r²SCAN+rVV10 single point with density of states (50 atoms, 60 k-points, 420-point k-mesh for the density of states): 1.9 min on 16 vCPUs (AMD EPYC)."]}}